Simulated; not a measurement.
{"formula": "La2Pd3PtSn4", "space_group": "P-4m2", "property": "Mössbauer parameters", "of": {"nucleus": "119Sn"}, "method": {"name": "r²SCAN", "program": "dft", "known_error": "In our tests its isomer shifts missed 27 measured ones by 0.12 mm/s on average, and its splittings were typically a quarter off, and too large for tin(II)."}, "notes": ["The parameters are for atoms at rest. Velocities are for the γ ray of 23.87 keV. The splitting has the sign of eQVzz, for the excited level's tabulated quadrupole moment Q of −132 mb (Stone, IAEA, INDC(NDS)-0833, 2021). A site's number counts its element's sites in the structure's order.", "The isomer shift is against CaSnO₃ or SnO₂, from the density at the nucleus by a straight line that is fitted to the measured shifts of 27 sites. How well it ranks similar crystals hasn't been tested.", "Spin–orbit coupling is left out, which can move the gradients at and beside Pt and Sn. In our tests it moved some heavy elements' by next to nothing, and Bi's in Bi₂Se₃ by over half."], "structure": {"cell": {"a": 4.625, "c": 10.638}, "sites": [["La", "2g", 0, 0.5, 0.2419], ["Pd", "1a", 0, 0, 0], ["Pd", "2g", 0, 0.5, 0.6283], ["Pt", "1b", 0.5, 0.5, 0], ["Sn", "1c", 0.5, 0.5, 0.5], ["Sn", "1d", 0, 0, 0.5], ["Sn", "2g", 0, 0.5, 0.8737]], "relaxed_in": "r²SCAN", "starting_structure": "a calculated one from the Alexandria database"}, "values": {"sites": {"Sn1": {"isomer_shift_mm_per_s": 1.77, "quadrupole_splitting_mm_per_s": 1.11, "Vzz_1e21_V_per_m2": -13.4, "asymmetry": 0, "Vzz_axis": "along c"}, "Sn2": {"isomer_shift_mm_per_s": 1.77, "quadrupole_splitting_mm_per_s": 1.08, "Vzz_1e21_V_per_m2": -13.0, "asymmetry": 0, "Vzz_axis": "along c"}, "Sn3": {"isomer_shift_mm_per_s": 1.66, "quadrupole_splitting_mm_per_s": 0.11, "Vzz_1e21_V_per_m2": -1.28, "asymmetry": 0.3, "Vzz_axis": "at right angles to c"}}, "mean_isomer_shift_mm_per_s": 1.72}, "ground_state": {"method": "r²SCAN", "program": "dft", "energy_above_hull_meV_per_atom": 20, "magnetic_order": "none"}, "notes_on_the_results": {"notes": ["At Sn3, a coarser mesh of k-points changes the quadrupole splitting by 0.01 mm/s.", "By Löwdin's projections, Sn1's valence shell holds 1.39 s and 2.80 p electrons, of which the p orbital along the axis of Vzz holds 1.07 electrons, and the two across it 0.87 each on average; Sn2's valence shell holds 1.38 s and 2.80 p electrons, of which the p orbital along the axis of Vzz holds 1.07 electrons, and the two across it 0.87 each on average; Sn3's valence shell holds 1.38 s and 2.91 p electrons, of which the p orbital along the axis of Vzz holds 0.99 electrons, and the two across it 0.96 each on average. These counts move charge from anions to cations, so they compare only between sites with like neighbours, and to about 0.03 electron. In our tests such counts followed large changes of a gradient, but not always those of about 10%. In a few test crystals an s electron was worth about +3.6 mm/s of shift, and a p electron −0.4."]}, "run_times": {"this_property": ["r²SCAN single point with electric field gradients (10 atoms, 1,690 k-points): 29 s on 16 vCPUs (AMD EPYC).", "r²SCAN single point with electric field gradients (10 atoms, 784 k-points): 1.7 min on 4 vCPUs (Intel Xeon).", "r²SCAN single point (10 atoms, 384 k-points): 81 s on 4 vCPUs (Intel Xeon).", "Together these used 20 vCPU-minutes."]}}